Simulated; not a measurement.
{"formula": "Sc2PdZn6", "space_group": "C2/m", "property": "plasma frequency and Fermi velocity", "method": {"name": "r²SCAN", "program": "The DFT code and BoltzTraP2 26.3.1", "known_error": "In our tests on 28 metals, its plasma frequencies missed the measured ones by 13% in the median and were mostly too high, most of all in the magnets Fe and FeSn, at 1.7 and 2.6 times the measured."}, "notes": ["BoltzTraP2 interpolated the bands from 1117 irreducible k-points. The sums over the Fermi surface are at 300 K, without spin–orbit coupling. The plasma frequency is Drude's, unscreened. All electrons are taken to have one mean free path λ, which isn't calculated. Correlations that make electrons heavier are left out."], "values": {"plasma_frequency_eV": 4.0, "rms_fermi_velocity_1e5_m_per_s": 4.79, "resistivity_times_mean_free_path_1e-16_ohm_m2": 15.7, "lowest_plasma_frequency_eV": 3.41, "highest_plasma_frequency_eV": 4.54, "resistivity_times_mean_free_path_along_best_axis_1e-16_ohm_m2": 12.2, "resistivity_times_mean_free_path_along_worst_axis_1e-16_ohm_m2": 20.8}, "structure": {"cell": {"a": 9.015, "b": 5.593, "c": 5.8, "beta": 95.77}, "sites": [["Sc", "4i", 0.3361, 0, 0.1324], ["Pd", "2a", 0, 0, 0], ["Zn", "4i", 0.1607, 0, 0.6802], ["Zn", "8j", 0.1001, 0.2717, 0.3411]], "relaxed_in": "r²SCAN", "starting_structure": "a calculated one from the Alexandria database"}, "ground_state": {"method": "r²SCAN", "program": "dft", "energy_above_hull_meV_per_atom": 57, "magnetic_order": "none"}, "notes_on_the_results": {"notes": ["The plasma frequency is 4.54 eV at 10° from c, 3.98 along b and 3.41 at 10° from the normal to the bc plane, with a root mean square of 4.00. On their own k-mesh, these sums have 0.43 states per eV and atom at the Fermi level.", "The resistivity times λ is 12.2 × 10⁻¹⁶ Ω m² at 8° from c, 16.4 along b and 20.8 at 8° from the normal to the bc plane, with a harmonic mean of 15.7."]}, "run_times": {"this_property": ["r²SCAN single point with band energies, 5 runs (9 atoms, 360 k-points): from 10 s (bands at 144 k-points) to 23 s (bands at 1,117 k-points) on 16 vCPUs (AMD EPYC), summing to 85 s.", "BoltzTraP2, band interpolation and Boltzmann transport, 3 runs (9 atoms, 6 bands): from 6 s (144 irreducible k-points) to 9 s (1,117 irreducible k-points) on 4 vCPUs (AMD EPYC), summing to 21 s.", "Together these used 24 vCPU-minutes."]}}